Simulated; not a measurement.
{"formula": "PdPtCuZn", "space_group": "F-43m", "property": "plasma frequency and Fermi velocity", "method": {"name": "r²SCAN", "program": "The DFT code and BoltzTraP2 26.3.1", "known_error": "In our tests on 28 metals, its plasma frequencies missed the measured ones by 13% in the median and were mostly too high, most of all in the magnets Fe and FeSn, at 1.7 and 2.6 times the measured."}, "notes": ["BoltzTraP2 interpolated the bands from 145 irreducible k-points. The sums over the Fermi surface are at 300 K, without spin–orbit coupling. The plasma frequency is Drude's, unscreened. All electrons are taken to have one mean free path λ, which isn't calculated. Correlations that make electrons heavier are left out."], "structure": {"cell": {"a": 6.014}, "sites": [["Pd", "4a", 0, 0, 0], ["Pt", "4b", 0.5, 0.5, 0.5], ["Cu", "4c", 0.25, 0.25, 0.25], ["Zn", "4d", 0.75, 0.75, 0.75]], "relaxed_in": "r²SCAN", "starting_structure": "a calculated one from the Alexandria database"}, "values": {"plasma_frequency_eV": 5.96, "rms_fermi_velocity_1e5_m_per_s": 10.5, "resistivity_times_mean_free_path_1e-16_ohm_m2": 14.7}, "ground_state": {"method": "r²SCAN", "program": "dft", "energy_above_hull_meV_per_atom": 0, "magnetic_order": "none"}, "notes_on_the_results": {"notes": ["On their own k-mesh, these sums have 0.17 states per eV and atom at the Fermi level."]}, "run_times": {"this_property": ["r²SCAN single point with band energies, 3 runs (4 atoms, 9×9×9 k-mesh): from 10 s (bands at 56 k-points) to 16 s (bands at 320 k-points) on 4 vCPUs (AMD EPYC), summing to 37 s.", "BoltzTraP2, band interpolation and Boltzmann transport, 2 runs (4 atoms, 3 bands): 7 s (56 irreducible k-points) and 7 s (145 irreducible k-points) on 4 vCPUs (AMD EPYC).", "Together these used 3.4 vCPU-minutes."]}}